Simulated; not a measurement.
{"formula": "Ni5Ga2Sn", "space_group": "I4/mmm", "property": "plasma frequency and Fermi velocity", "method": {"name": "r²SCAN", "program": "The DFT code and BoltzTraP2 26.3.1", "known_error": "In our tests on 28 metals, its plasma frequencies missed the measured ones by 13% in the median and were mostly too high, most of all in the magnets Fe and FeSn, at 1.7 and 2.6 times the measured."}, "notes": ["BoltzTraP2 interpolated the bands from 212 irreducible k-points. The sums over the Fermi surface are at 300 K, without spin–orbit coupling. The plasma frequency is Drude's, unscreened. All electrons are taken to have one mean free path λ, which isn't calculated. Correlations that make electrons heavier are left out."], "structure": {"cell": {"a": 3.757, "c": 13.902}, "sites": [["Ni", "2a", 0, 0, 0], ["Ni", "8g", 0, 0.5, 0.1329], ["Ga", "4e", 0, 0, 0.2454], ["Sn", "2b", 0, 0, 0.5]], "relaxed_in": "r²SCAN", "starting_structure": "a calculated one from the Alexandria database"}, "values": {"plasma_frequency_eV": 4.34, "rms_fermi_velocity_1e5_m_per_s": 4.4, "resistivity_times_mean_free_path_1e-16_ohm_m2": 12.7, "lowest_plasma_frequency_eV": 4.15, "highest_plasma_frequency_eV": 4.7, "resistivity_times_mean_free_path_along_best_axis_1e-16_ohm_m2": 12.1, "resistivity_times_mean_free_path_along_worst_axis_1e-16_ohm_m2": 13.1}, "ground_state": {"method": "r²SCAN", "program": "dft", "energy_above_hull_meV_per_atom": 65, "magnetic_order": "none"}, "notes_on_the_results": {"notes": ["The plasma frequency is 4.15 eV in the ab plane and 4.70 along c, with a root mean square of 4.34. On their own k-mesh, these sums have 0.46 states per eV and atom at the Fermi level.", "The resistivity times λ is 13.1 × 10⁻¹⁶ Ω m² in the ab plane and 12.1 along c, with a harmonic mean of 12.7."]}, "run_times": {"this_property": ["r²SCAN single point with band energies, 2 runs (8 atoms, 512 k-points): 14 s (bands at 87 k-points) and 21 s (bands at 212 k-points) on 4 vCPUs (Intel Xeon).", "r²SCAN single point with band energies (8 atoms, 512 k-points, bands at 320 k-points): 12 s on 16 vCPUs (AMD EPYC).", "BoltzTraP2, band interpolation and Boltzmann transport, 2 runs (8 atoms, 7 bands): 7 s (87 irreducible k-points) and 7 s (212 irreducible k-points) on 4 vCPUs (AMD EPYC).", "Together these used 6.5 vCPU-minutes."]}}